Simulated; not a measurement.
{"formula": "NiRuIr", "space_group": "Ama2", "property": "relaxed structure and formation energy", "method": {"name": "r²SCAN", "program": "dft", "known_error": "On alloys and other crystals with few anions or none in our tests, it missed measured formation enthalpies by 0.05 eV per atom and volumes by 1.5% on average. Its competing phases and elements may have used any of our builds. Put on one zero, their energies agreed within 0.13 meV per atom in nine of ten, but about one magnetic run in fifty ended in another state."}, "notes": ["A learned potential took the relaxation's first steps, and DFT finished it. No distortion of lower symmetry was looked for, except any that an order of spins or orbitals brings, so the crystal may be unstable against one.", "The values with spin–orbit coupling rest on a further run, with no atom moved. All the others leave it out.", "The hull is built from a list of measured and predicted phases of these elements, in the same method. Most of those were relaxed by a learned potential and then loosely by DFT, which in a few left the potential's cell as it was.", "In our tests the cohesive energies of 22 transition metals missed by 0.4 eV per atom on average, and a compound carries its elements' errors in proportion.", "The states at the Fermi level are averaged over about 0.1 eV.", "The formation energy is relative to ferromagnetic fcc Ni, hcp Ru and fcc Ir.", "Our list of phases has no other structure of this formula, so none was compared.", "This is the lowest state found from eight collinear starts."], "values": {"formation_energy_eV_per_atom": 0.03, "energy_above_hull_meV_per_atom": 66, "cohesive_energy_eV_per_atom": 5.99, "band_gap_eV": 0.0, "states_at_fermi_level_per_eV_per_atom": 1.22, "unenhanced_sommerfeld_coefficient_mJ_per_K2_per_mol_of_atoms": 2.88, "density_g_per_cm3": 15.24, "volume_Å3_per_atom": 12.78, "magnetic_order": "none", "formation_energy_with_spin_orbit_eV_per_atom": 0.022, "band_gap_with_spin_orbit_eV": 0.0, "states_at_fermi_level_with_spin_orbit_per_eV_per_atom": 1.21, "dimensions_of_bonding": 3, "is_polar": true, "nearest_neighbours_Å": {"Ru–Ir": 2.57, "Ni–Ru": 2.58}, "neighbours": {"Ni": "5 Ru at 2.58 to 2.67 Å, 5 Ir at 2.59 to 2.66 Å and 2 Ni at 2.64 Å [anticuboctahedron]", "Ru": "5 Ir at 2.57 to 2.66 Å, 5 Ni at 2.58 to 2.67 Å and 2 Ru at 2.67 Å [anticuboctahedron]", "Ir": "5 Ru at 2.57 to 2.66 Å, 5 Ni at 2.59 to 2.66 Å and 2 Ir at 2.67 Å [anticuboctahedron]"}, "lowest_mixture_of_other_formulas": [{"formula": "Ru2Ir", "space_group": "Cmcm", "share_of_atoms": 0.5, "formation_energy_eV_per_atom": -0.057, "structure_is_from": "Alexandria"}, {"formula": "NiIr", "space_group": "I4_1/amd", "share_of_atoms": 0.333, "formation_energy_eV_per_atom": -0.021, "structure_is_from": "Alexandria"}, {"formula": "Ni", "share_of_atoms": 0.167}], "energy_above_that_mixture_meV_per_atom": 66}, "structure": {"cell": {"a": 4.287, "b": 4.529, "c": 7.9}, "sites": [["Ni", "4b", 0.25, 0.1708, 0], ["Ru", "4b", 0.25, 0.1748, 0.3386], ["Ir", "4b", 0.25, 0.1763, 0.6636]], "relaxed_in": "r²SCAN", "before_relaxation": {"source": "a calculated one from the Alexandria database", "space_group": "Ama2", "cell": {"a": 4.33, "b": 4.577, "c": 7.98}, "sites": [["Ni", "4b", 0.25, 0.1688, 0], ["Ru", "4b", 0.25, 0.1737, 0.3377], ["Ir", "4b", 0.25, 0.1752, 0.6638]]}}, "run_times": {"relaxation_and_ground_state": ["The learned potential PET-OMat, first guess at the structure, which DFT may not use (6 atoms): 11 s on 4 vCPUs (AMD EPYC).", "r²SCAN single point, 19 runs: from 14 s (6 atoms, 448 k-points, light settings) to 2.0 min (6 atoms, 1,152 k-points, spin-polarised) on 4 vCPUs (Intel Xeon), summing to 19 min.", "r²SCAN single point, 2 runs (12 atoms, 224 k-points, spin-polarised, light settings): 30 to 53 s each on 16 vCPUs (Intel Xeon).", "r²SCAN relaxation (6 atoms, 504 k-points, 6 steps): 33 s on 4 vCPUs (Intel Xeon).", "r²SCAN relaxation (6 atoms, 1,152 k-points, 3 steps): 25 s on 16 vCPUs (Intel Xeon).", "r²SCAN single point with band energies (6 atoms, 640 k-points, bands at 430 k-points): 26 s on 16 vCPUs (Intel Xeon).", "r²SCAN single point with density of states (6 atoms, 256 k-points, 2,048-point k-mesh for the density of states): 31 s on 4 vCPUs (Intel Xeon).", "r²SCAN+SOC single point with density of states (6 atoms, 256 k-points, 2,048-point k-mesh for the density of states): 33 s on 16 vCPUs (Intel Xeon).", "Together these used 2.1 vCPU-hours."]}}